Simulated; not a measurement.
{"formula": "BaAsSe3", "space_group": "P2_1/c", "property": "band gap under pressure", "method": {"name": "r²SCAN+rVV10, from cells of slightly less and more volume with the shape and atoms relaxed, at 0 K", "program": "dft", "known_error": "In our tests of r²SCAN on nine mostly stiff crystals without moments, the gap's dE/d ln V was on average 1.0 eV from the measured one and its dE/dP 7 meV per GPa, though a soft crystal's error per GPa can be many times that."}, "notes": ["The remaining notes are on the crystal's structure and ground state.", "The gap in r²SCAN+rVV10 is typically 20 to 30% too narrow, by our tests."], "caution": "Some of these results are doubtful; see the notes after them.", "values": {"gap_slope_with_pressure_meV_per_GPa": -12.4, "gap_slope_with_log_volume_eV": 0.34, "least_direct_gap_slope_with_log_volume_eV": null, "hydrostatic_bulk_modulus_GPa": 27.3}, "structure": {"cell": {"a": 7.187, "b": 8.158, "c": 12.392, "beta": 124.15}, "sites": [["Ba", "4e", 0.207, 0.1025, 0.2495], ["As", "4e", 0.1257, 0.614, 0.067], ["Se", "4e", 0.1269, 0.1938, 0.9536], ["Se", "4e", 0.2936, 0.7083, 0.965], ["Se", "4e", 0.3602, 0.5047, 0.2722]], "relaxed_in": "r²SCAN+rVV10", "starting_structure": "a calculated one from the Alexandria database"}, "ground_state": {"method": "r²SCAN+rVV10", "program": "dft", "energy_above_hull_meV_per_atom": 11, "band_gap_eV": 1.84, "magnetic_order": "none"}, "notes_on_the_results": {"notes": ["With 2% less and more volume (steps of 0.02 in ln V), and the shape and atoms relaxed, the pressure changes by +0.58 and −0.51 GPa, which is a bulk modulus of 27.3 GPa. Each 1% of volume changes a by 0.34%, b by 0.46% and c by 0.23%, and the angles too.", "The r²SCAN+rVV10 gap changes by −7 meV when squeezed and by +7 meV when stretched, so dE/d ln V is 0.34 eV and dE/dP is −12.4 meV per GPa.", "The least direct gap changes by −3 meV when squeezed and by −15 meV when stretched. Those make no single slope. The squeezed side alone gives a dE/d ln V of 0.13 eV and the stretched side −0.76, and neither counts as a result.", "A slope of under 1 eV in the volume is within the method's error, so even its sign is unsure."]}, "run_times": {"this_property": ["r²SCAN+rVV10 relaxation in a fixed cell, 9 runs (20 atoms, 72 k-points): from 31 s (3 steps) to 56 s (5 steps) on 16 vCPUs (AMD EPYC), summing to 6.2 min.", "r²SCAN+rVV10 single point with band energies, 3 runs (20 atoms, 24 k-points, bands at 51 k-points): 17 to 21 s each on 16 vCPUs (AMD EPYC), summing to 56 s.", "Together these used 1.9 vCPU-hours."]}}